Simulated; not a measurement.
{"material": "amorphous As₂₉Sb₂₂Se₃₀Te₁₉", "nominal_atomic_percent": {"As": 29.0, "Sb": 22.0, "Se": 30.0, "Te": 19.0}, "how_its_cells_were_made": "A learned potential (a NEP) cooled 6 melts of about 100 atoms (starting temperature 1200 K) at 0.7 to 2.1 K/ps, under 0.3 GPa, and another, PET-MAD, annealed them. VASP, in r²SCAN+rVV10 without spin, then relaxed each glass's atoms and volume at 0 K. The melts were cooled under a load, which was chosen to bring six trial glasses near their measured densities. So fast a quench leaves more disorder than a real glass has, and the composition may really crystallise or unmix.", "cell": "Number 5 of 6. One cell's values scatter about the glass's.", "atoms_in_the_cell": {"As": 28, "Sb": 22, "Se": 30, "Te": 19}, "structure": {"method": "A learned potential's quench, last relaxed in r²SCAN+rVV10 by our DFT code.", "cubic_cell_side_angstrom": 14.41, "positions_angstrom": {"As": [[0.54, 7.99, 13.95], [2.88, 5.83, 6.23], [2.48, 5.77, 8.66], [7.67, 2.37, 13.51], [7.81, 11.57, 7.02], [11.71, 8.57, 11.53], [9.81, 8.3, 5.62], [12.72, 6.48, 3.93], [7.21, 10.42, 9.14], [9.45, 0.4, 4.6], [3.81, 13.07, 13.12], [7.85, 2.25, 1.55], [12.15, 12.46, 10.71], [6.73, 11.16, 13.3], [4.77, 11.87, 1.91], [0.43, 8.88, 5.28], [0.11, 5.83, 9.53], [11.53, 5.01, 6.92], [10.01, 10.57, 6.69], [13.98, 9.01, 1.6], [0.51, 7.37, 3.26], [2.04, 12.63, 4.4], [11.46, 6.95, 0.33], [11.79, 13.7, 12.9], [5.89, 13.15, 0.12], [12.72, 0.09, 9.29], [1.21, 10.88, 1.41], [4.74, 11.12, 11.82]], "Sb": [[14.24, 3.56, 13.36], [8.86, 0.36, 10.38], [7.15, 4.48, 3.86], [13.09, 9.6, 8.54], [6.18, 10.35, 5.22], [8.82, 6.39, 0.32], [1.87, 0.64, 10.68], [11.98, 14.06, 5.21], [2.96, 3.11, 2.25], [9.48, 5.03, 10.67], [0.63, 2.56, 6.23], [5.22, 3.42, 7.35], [13.8, 9.94, 12.49], [5.29, 0.33, 4.77], [3.81, 5.65, 1.19], [2.33, 11.98, 8.62], [12.09, 4.84, 1.85], [13.73, 0.71, 1.42], [4.71, 4.12, 12.03], [9.36, 3.38, 6.97], [9.32, 14.35, 1.93], [6.07, 6.55, 9.52]], "Se": [[13.2, 2.24, 4.52], [14.07, 14.17, 13.39], [3.88, 2.5, 5.16], [8.13, 7.26, 10.98], [2.63, 8.22, 6.07], [1.08, 4.84, 4.99], [7.81, 5.42, 6.22], [3.22, 13.76, 2.58], [1.38, 12.53, 11.02], [4.39, 0.46, 11.61], [2.5, 0.14, 8.23], [9.79, 12.3, 10.35], [7.89, 8.63, 4.19], [9.22, 5.74, 2.79], [2.32, 10.4, 3.5], [6.73, 12.12, 3.29], [11.25, 1.5, 1.08], [13.51, 7.6, 6.9], [10.97, 0.22, 7.65], [2.99, 3.39, 8.89], [11.87, 6.32, 12.42], [3.89, 12.66, 5.95], [5.89, 4.75, 14.31], [4.38, 6.66, 11.48], [8.47, 0.15, 12.95], [9.72, 2.83, 4.49], [0.19, 5.01, 1.06], [9.6, 3.85, 13.39], [1.17, 4.8, 11.49], [10.56, 6.46, 8.53]], "Te": [[5.22, 6.63, 3.37], [11.36, 1.67, 10.93], [5.15, 9.02, 8.39], [5.87, 12.58, 9.93], [2.35, 2.39, 13.91], [13.3, 3.62, 8.39], [14.2, 11.87, 7.25], [9.76, 9.82, 12.88], [0.89, 8.97, 10.22], [2.78, 9.38, 14.17], [11.6, 11.45, 0.25], [6.47, 0.9, 7.38], [13.2, 12.62, 2.53], [5.31, 1.47, 1.58], [10.17, 11.78, 4.43], [6.14, 9.18, 0.54], [8.83, 9.29, 1.33], [6.96, 3.41, 10.23], [11.56, 8.85, 3.7]]}}, "density": {"method": "The volume that VASP's r²SCAN+rVV10 gave after the learned potential's quench.", "known_error": "It was about 4% under the measured density in 32 chalcogenide glasses and films.", "g_per_cm3": 5.31}, "thermal_conductivity": {"method": "Calculated by the harmonic theory of Allen and Feldman, in r²SCAN+rVV10 without spin, by our plane-wave PAW DFT code. That relaxed the cell's atoms again at its volume, to 0.003 eV/Å, and found its force constants by perturbation theory, at 300 eV and Γ. They were interpolated to 4×4×4 wavevectors, with the long-ranged forces of the Born charges. A mode's diffusivity sums its couplings to the others by the heat flux, and we gave that sum's delta function a Gaussian's standard deviation of 0.34 meV, which is four spacings of the lower half of the modes. The modes have Bose–Einstein statistics, and the structure is frozen at every temperature. Anharmonicity, the long free paths of sound waves, any electrons' heat and a film's interfaces are left out.", "known_error": "It usually reads low, and it failed its check on changes. For about 35 chalcogenide glasses and films at room temperature, it gave a median of about 0.75 of the measured value, and 0.6 to 1.15 for eight in ten. Most bulk selenides read about 0.7, as did Ge₂Sb₂Te₅, the best-measured film, while one laboratory's films and two Te-rich glasses mostly read high. It followed the changes among bulk Ge–Ga–Se glasses, but among like tellurides it did worse than assuming none. Other temperatures are unchecked, and many such glasses soften or crystallise below 600 K.", "at_300_k_w_per_m_k": 0.154, "along_x_y_and_z_at_300_k_w_per_m_k": [0.143, 0.144, 0.176], "by_temperature_w_per_m_k": {"100 K": 0.143, "150 K": 0.15, "200 K": 0.152, "250 K": 0.154, "300 K": 0.154, "400 K": 0.155, "500 K": 0.156, "600 K": 0.156}}, "dielectric_response": {"method": "Perturbation theory in r²SCAN+rVV10 by our DFT code, on one shifted k-point, with the ions' part from the harmonic modes at Γ. One soft mode can dominate that part in a cell.", "known_error": "These weren't checked against measurements, and defect levels in a quenched cell's gap can inflate them. In 99 chalcogenide cells the electronic constant was a median 6% above that of a method in VASP, and the static one 9%. In this cell, the program warned that the k-points may be too few for this response.", "electronic_dielectric_constant": 14.4, "static_dielectric_constant": 28.2, "mean_born_charges_e": {"As": 0.81, "Sb": 2.87, "Se": -2.01, "Te": -1.36}}, "notes_on_the_results": {"remarks": ["1 of the 6 melts showed Bragg peaks at first, and ended amorphous only when cooled again, faster."]}, "run_times": ["r²SCAN+rVV10 relaxation, perturbation theory with a field and Allen–Feldman sums in our DFT code (99 atoms): 1,160 s on 16 vCPUs (AMD EPYC)."]}